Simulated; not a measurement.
{"material": "monolayer MoSSe (Se side down) on graphite", "family": "contacts to monolayer semiconductors", "design": {"channel": "Se-down-MoSSe", "contact": "graphite", "face": null}, "system": "monolayer MoSSe (Se side down) on graphite", "channel": "MoSSe (Se side down)", "contact": "graphite", "contact_structure": "Bernal", "contact_face": "(0001)", "method": "One unstrained sheet on a slab of the contact, relaxed in r²SCAN+rVV10 by our DFT code, with 0.1 eV of Gaussian smearing, from a structure that the learned potential PET-MAD had chosen and relaxed. The free sheet's HSE06 band edges, with spin–orbit shifts from r²SCAN in VASP, are placed by the electrostatic potential at the sheet's innermost atoms. The values are the cells' weighted mean.", "check_against_measurements": {"summary": "Against published spectra of 18 monolayers on clean conductors (such as those of Bruix et al.), hole barriers were 0.20 eV off (root mean square, and 0.64 at worst), and the change from one channel to another 0.13 eV off, while three monolayer transistors' electron barriers (Xing et al. and Liu et al.) were 0.16 to 0.63 eV under the calculated ones. The change from one contact to another is much less sure: in those spectra it was 0.23 eV off, no better than predicting no change (0.20), and in devices, mostly of thicker flakes that were calculated as one sheet, it was 0.34 eV off against 0.42, a gain that rests on one laboratory's series, with only 5 of 14 large calculated changes measured at half their size or more. One more measured contact gave no result, as its relaxation didn't settle. A later comparison, with one spectrum each of MoSSe, WSSe, PtTe₂, phosphorene, arsenene and PbI₂ (such as that of Sakano et al.), was worse: their hole barriers were 0.38 eV off (0.73 for phosphorene), and a change of channel 0.41 eV, against 0.73 for predicting none. Beyond those, only the dichalcogenides of Mo and W, PtSe₂, InSe and GaSe were compared. The other properties, the metallic compounds and most of the other contacts weren't.", "properties": {"electron barrier": {"bar": "missed, with an error of 0.23 eV in a change of contact in spectra, against 0.20 for predicting no change, though it met the bar in devices and, over all the spectra, for a change of channel", "least_change_taken_as_resolved": "0.45 eV"}, "hole barrier": {"bar": "missed, with an error of 0.23 eV in a change of contact in spectra, against 0.20 for predicting no change, though it met the bar in devices and, over all the spectra, for a change of channel", "least_change_taken_as_resolved": "0.45 eV"}}, "failed": {"a barrier's change between two contacts, against spectra": "an error in a change of 0.23 eV, against a bar of 0.40 and 0.20 for predicting no change, though it beat that against devices"}}, "limits": "This is an ideal, clean and static contact to an undoped sheet, unlike a metal that is evaporated straight onto one. The free sheet's edges are moved rigidly, which leaves out the contact's screening of the gap and the mixing of their states. Barriers read from transistors can be far lower. Only pure Fe, Co and Ni have spin, and no charge density wave is looked for, though a contact's free top layer can relax into one. The sheet can shift one thin slab's work function by up to about 0.3 eV.", "notes": ["its edges are moved with the potential at its middle, so once carriers enter a band that lies on one side, the barriers can be off by about 0.3 eV"], "definitions": "The electron barrier is the sheet's conduction edge less the Fermi level, and the hole barrier the Fermi level less its valence edge. The spacing is between the two facing planes of atoms. The work of separation parts the two without letting either relax.", "free_sheet": {"structure": "Janus 2H", "lattice_A": [3.237, 3.237], "ionisation_energy_eV": 5.588, "electron_affinity_eV": 3.641}, "values": {"electron_barrier_eV": 0.89, "hole_barrier_eV": 1.057, "work_function_of_slab_underside_eV": 4.283, "vacuum_level_change_on_adding_sheet_eV": 0.991, "rigid_work_of_separation_J_per_m2": 0.336, "spacing_between_outer_planes_A": 3.49}, "cells": [{"contact_thickness": "3 layers", "contact_strains": [-0.0034, -0.0034], "area_A2": 36.29, "weight": 1, "values": {"electron_barrier_eV": 0.89, "hole_barrier_eV": 1.057, "work_function_of_slab_underside_eV": 4.283, "vacuum_level_change_on_adding_sheet_eV": 0.991, "rigid_work_of_separation_J_per_m2": 0.336, "spacing_between_outer_planes_A": 3.49}, "largest_force_eV_per_A": 0.027, "structure_from_learned_potential": {"cell_A": [[6.473, 0.0, 0.0], [-3.237, 5.606, 0.0], [0.0, 0.0, 27.996]], "symbols": ["Mo", "S", "Se", "Mo", "S", "Se", "Mo", "S", "Se", "Mo", "S", "Se", "C", "C", "C", "C", "C", "C", "C", "C", "C", "C", "C", "C", "C", "C", "C", "C", "C", "C", "C", "C", "C", "C", "C", "C", "C", "C", "C", "C", "C", "C", "C", "C", "C", "C", "C", "C", "C", "C", "C", "C", "C", "C"], "positions_A": [[0.021, 5.635, 19.464], [0.02, 7.502, 20.996], [0.022, 7.502, 17.778], [-1.596, 8.435, 19.464], [-1.599, 10.304, 20.996], [-1.596, 10.305, 17.787], [3.258, 5.632, 19.466], [3.256, 7.502, 20.995], [3.259, 7.501, 17.786], [1.637, 8.434, 19.463], [1.639, 10.304, 20.995], [1.64, 10.305, 17.787], [0.012, -0.001, 14.208], [2.324, 0.8, 14.213], [0.475, 2.401, 14.207], [-1.375, 4.003, 14.207], [4.636, 1.6, 14.213], [2.786, 3.202, 14.213], [0.937, 4.804, 14.209], [2.324, 4.537, 14.208], [-1.838, 5.338, 14.206], [-0.45, 1.333, 14.206], [4.174, 2.935, 14.212], [3.711, 0.532, 14.214], [1.862, 2.134, 14.213], [0.012, 3.736, 14.209], [0.0, 0.0, 10.681], [2.312, 0.801, 10.681], [0.462, 2.403, 10.681], [-1.387, 4.004, 10.681], [4.624, 1.602, 10.681], [2.774, 3.204, 10.681], [0.925, 4.805, 10.681], [5.086, 0.267, 10.681], [0.925, 1.068, 10.681], [-0.925, 2.67, 10.681], [3.699, 4.271, 10.681], [3.237, 1.869, 10.681], [1.387, 3.47, 10.681], [-0.462, 5.072, 10.681], [0.0, 0.0, 7.0], [2.312, 0.801, 7.0], [0.462, 2.403, 7.0], [-1.387, 4.004, 7.0], [4.624, 1.602, 7.0], [2.774, 3.204, 7.0], [0.925, 4.805, 7.0], [2.312, 4.538, 7.0], [-1.85, 5.339, 7.0], [-0.462, 1.335, 7.0], [4.161, 2.936, 7.0], [3.699, 0.534, 7.0], [1.85, 2.136, 7.0], [0.0, 3.737, 7.0]]}, "structure_after_dft": {"cell_A": [[6.473, 0.0, 0.0], [-3.237, 5.606, 0.0], [0.0, 0.0, 27.996]], "symbols": ["Mo", "S", "Se", "Mo", "S", "Se", "Mo", "S", "Se", "Mo", "S", "Se", "C", "C", "C", "C", "C", "C", "C", "C", "C", "C", "C", "C", "C", "C", "C", "C", "C", "C", "C", "C", "C", "C", "C", "C", "C", "C", "C", "C", "C", "C", "C", "C", "C", "C", "C", "C", "C", "C", "C", "C", "C", "C"], "positions_A": [[0.026, 5.64, 19.228], [0.025, 7.507, 20.752], [0.025, 7.506, 17.534], [-1.591, 8.441, 19.228], [-1.593, 10.31, 20.751], [-1.592, 10.311, 17.538], [3.262, 5.638, 19.229], [3.263, 7.507, 20.75], [3.262, 7.507, 17.538], [1.642, 8.44, 19.228], [1.644, 10.309, 20.75], [1.644, 10.31, 17.539], [0.009, -0.003, 14.045], [2.32, 0.798, 14.052], [0.471, 2.4, 14.043], [-1.378, 4.001, 14.044], [4.633, 1.598, 14.052], [2.783, 3.201, 14.05], [0.933, 4.802, 14.044], [2.32, 4.535, 14.044], [-1.841, 5.336, 14.044], [-0.454, 1.332, 14.045], [4.17, 2.934, 14.052], [3.708, 0.531, 14.052], [1.858, 2.133, 14.051], [0.009, 3.734, 14.043], [0.0, 0.0, 10.706], [2.312, 0.801, 10.706], [0.462, 2.403, 10.706], [-1.387, 4.004, 10.706], [4.624, 1.602, 10.706], [2.774, 3.204, 10.706], [0.925, 4.805, 10.706], [5.086, 0.267, 10.706], [0.925, 1.068, 10.706], [-0.925, 2.67, 10.706], [3.699, 4.271, 10.706], [3.237, 1.869, 10.706], [1.387, 3.47, 10.706], [-0.462, 5.072, 10.706], [0.0, 0.0, 7.343], [2.312, 0.801, 7.343], [0.462, 2.403, 7.343], [-1.387, 4.004, 7.343], [4.624, 1.602, 7.343], [2.774, 3.204, 7.343], [0.925, 4.805, 7.343], [2.312, 4.538, 7.343], [-1.85, 5.339, 7.343], [-0.462, 1.335, 7.343], [4.161, 2.936, 7.343], [3.699, 0.534, 7.343], [1.85, 2.136, 7.343], [0.0, 3.737, 7.343]]}}], "notes_on_the_results": {"notes": ["the sheet is polar, so its ionisation energy and affinity are those of the side that faces the contact; on the free sheet's far side the vacuum level differs from that side's by +0.74 eV, in r²SCAN"]}, "run_times": ["starting structure from the learned potential PET-MAD (54 atoms): 39 s on 16 vCPUs (AMD EPYC).", "r²SCAN+rVV10 relaxation in our DFT code (54 atoms): 300 s on 16 vCPUs (AMD EPYC).", "r²SCAN+rVV10 single point in our DFT code (54 atoms): 65 s on 16 vCPUs (AMD EPYC).", "r²SCAN+rVV10 single points on the whole and its two parts in our DFT code (54 atoms): 92 s on 16 vCPUs (AMD EPYC)."]}